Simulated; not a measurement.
{"formula": "CaPd3O6", "space_group": "Cmmm", "property": "Bader charges", "method": {"name": "r²SCAN, with Bader's analysis of the density", "program": "our DFT code", "known_error": "In our tests on over 100 crystals, our DFT code's and VASP's mean charges of an element differed by 0.01 e in the median, and by about 0.3 e at most, in perchlorates, where our DFT code's match a calculation with all the electrons."}, "notes": ["Sites are numbered by element in the order of the structure's list, and are given only where an element's atoms differ by 0.05 e or more.", "A Bader charge is not an oxidation state: in a salt it's usually smaller, and in an alloy it also counts how the atoms share the space.", "Our own script averages the atoms' charges, and gives any maximum of the density on a bond between two like atoms of a non-metal or metalloid to those atoms."], "caution": "The crystal's structure or ground state is in some doubt; see the notes after the results.", "structure": {"cell": {"a": 7.213, "b": 10.159, "c": 3.174}, "sites": [["Ca", "2a", 0, 0, 0], ["Pd", "2b", 0.5, 0, 0], ["Pd", "4f", 0.25, 0.25, 0.5], ["O", "4j", 0, 0.1653, 0.5], ["O", "8p", 0.2052, 0.3711, 0]], "relaxed_in": "r²SCAN", "starting_structure": "a calculated one from the Open Quantum Materials Database"}, "values": {"mean_charges_e": {"Ca": 1.6, "Pd": 1.33, "O": -0.93}, "charges_of_unlike_sites_e": {"Pd1": 1.01, "Pd2": 1.48, "O1": -1.02, "O2": -0.89}, "mean_basin_volumes_Å3": {"Ca": 11.0, "Pd": 12.9, "O": 11.1}}, "ground_state": {"method": "r²SCAN", "program": "our DFT code", "energy_above_hull_meV_per_atom": 0, "magnetic_order": "none"}, "notes_on_the_results": {"notes": ["The remaining notes are on the crystal's structure and ground state.", "In r²SCAN, a gap as narrow as this crystal's is often half the real one, or less."]}, "run_times": {"this_property": ["Our DFT code, r²SCAN single point with Bader charges (10 atoms, 300 k-points): 13 s on 4 vCPUs (AMD EPYC)."]}}